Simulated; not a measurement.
{"fragment": "Cl2", "formula": "Cl2", "face": "Rh(100)", "about": "Part of a network of reactions for the thermal atomic layer deposition of Rh on itself. The slab was cut from the crystal at rev-vdW-DF2's lattice (a = 3.811 Å), and is 7.6 Å thick, with its lowest 60% of atoms held. In rev-vdW-DF2 its surface energy is 14% above that of the lowest face that was tried, (111). In rev-vdW-DF2's tests of this slab with Cl, CO and an adatom, a finer k-mesh than the energies' moved an energy of adsorption by up to 0.01 eV (0.6%), a wider cell (where the site was the same) by 0.007 eV (0.4%), and more held layers by 0.02 eV (1.1%), where the percentages are of those energies' mean size.", "method": "Plane-wave PAW DFT. rev-vdW-DF2 made the structures and vibrations, from starts that learned potentials proposed, and r²SCAN+rVV10, optB88-vdW and RPBE are single points on those structures. optB88-vdW is close kin to rev-vdW-DF2, so their agreement shows little, and RPBE has no dispersion, so it binds large fragments too weakly. A star marks what is adsorbed. Each fragment is alone in its cell on a clean face, where a film that grows is crowded and rough. Energies are electronic, with no zero-point energy unless they say so. The slab is Rh80, with its lowest 48 atoms held, in a cell of 1.16 nm² by 22.5 Å, with a dipole correction. Its k-mesh is 2×2 shifted for structures and 3×3 for energies, which are extrapolated from a Gaussian smearing of 0.2 eV. Each energy had a search for lower electronic states. rev-vdW-DF2's also tested for a magnet, and the other methods have spin only where it found one. Free molecules and solids were relaxed in rev-vdW-DF2 too, in cells and meshes of their own, and each method has one cutoff for them and the slab. Atoms count as bonded within 1.22 times the sum of their covalent radii plus 0.1 Å, and hollows of different stacking aren't told apart. Wavenumbers are with the slab held still, so by the reduced mass the stretch of a bond to one of its atoms is too low, by up to about half where that atom is much the lighter.", "search": "The learned potential PET-MAD relaxed 40 starts, which were made by docking it at random sites. Another learned potential relaxed 48 more starts. DFT relaxed 2 of the proposed structures.", "known_errors": ["Against 9 binding energies of H, O and small molecules on Ru, Rh and Ir, derived from measurements, the mean absolute error was 0.33 eV (29% of the mean size) in rev-vdW-DF2, 0.49 (43%) in r²SCAN+rVV10, 0.33 (29%) in optB88-vdW and 0.29 (25%) in RPBE. In rev-vdW-DF2, all of them were too strong. RPBE's error is mostly that of NH₃ and two alkanes, which it binds too weakly or not at all. In rev-vdW-DF2, 7 differences between them of over 0.2 eV (0.61 on average) were 25% off, and 100% had the right sign. So rev-vdW-DF2 missed our pass mark (0.2 eV and 25%, with differences under 50% off and 85% right in sign). Trends between faces are barely tested. No measured case had a halogen, a precursor or a large ligand, or was on Mo or a compound.", "A random 75 early fragments were searched again, about three times as hard and from another seed. In rev-vdW-DF2 that found a state over 0.1 eV lower (3% of a mean formation energy) in 6 of them, by at most 0.8 eV. The larger ones among them had had about 50 to 65 starts on PET-MAD, where later ones have 112."], "first_starts_that_became_something_else_on_PET-MAD": {"2 Cl*": 40}, "outcome": "No minimum was found in which it stays whole. In rev-vdW-DF2 the lowest of its starts relaxed to 2 Cl*.", "run_times": ["a search for a fragment's poses with the learned potential PET-MAD (82 atoms): 151 s on 16 vCPUs (AMD EPYC).", "relaxations with a learned potential, and not DFT (82 atoms): 3 s on one shared H100.", "rev-vdW-DF2 relaxation of a slab, 3 runs (80 to 82 atoms): 67 to 132 s each on 16 vCPUs (AMD EPYC, Intel Xeon).", "rev-vdW-DF2 single point on a slab, with a search for lower electronic states, 2 runs (80 atoms): 26 to 531 s each on 16 vCPUs (AMD EPYC).", "r²SCAN+rVV10 single point on a slab, with a search for lower electronic states (80 atoms): 309 s on 16 vCPUs (Intel Xeon).", "optB88-vdW single point on a slab, with a search for lower electronic states (80 atoms): 98 s on 16 vCPUs (Intel Xeon).", "RPBE single point on a slab, with a search for lower electronic states (80 atoms): 41 s on 16 vCPUs (Intel Xeon)."]}